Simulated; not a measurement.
{"formula": "CrRhAl5", "space_group": "P4/mmm", "property": "magnetocrystalline anisotropy and orbital moments", "method": {"name": "r²SCAN with spin–orbit coupling, in the projected form, by second variation, summed by tetrahedra", "program": "dft", "known_error": "On 20 ferromagnetic metals in our tests, given their measured structures and orders, it had the measured easy direction for 16 and the anisotropy constant within a factor of two for 10, but another order can reverse its sign. r²SCAN has no unique form for spins that can tilt. On 60 random magnets with small cells, in the DFT code but with smearing, older PAW data and coarser k-meshes, the spin–orbit part in its multicollinear form, which we trust less, differed from the projected form's by a median of 21%, and had the other sign for 6. In the projected form, second variation came within 10% of self-consistent runs for 56 of the 58 of those that had both."}, "notes": ["The anisotropy is for 0 K, and includes the dipolar energy. We haven't tested the orbital moments against measurements.", "An element's sites are numbered as they come in the structure.", "The remaining notes are on the crystal's structure and ground state.", "r²SCAN puts the magnetic metals Cr, Fe and Co too low in energy beside many of their compounds, so one that has been made can seem unstable, most of all where that element is among its competing phases.", "r²SCAN can give a metal moments that are too large, or that the real one lacks, and can choose the wrong order."], "caution": "Some of these results are doubtful; see the notes after them.", "structure": {"cell": {"a": 4.148, "c": 6.389}, "sites": [["Cr", "1a", 0, 0, 0], ["Rh", "1b", 0, 0, 0.5], ["Al", "1c", 0.5, 0.5, 0], ["Al", "4i", 0, 0.5, 0.2841]], "relaxed_in": "r²SCAN", "starting_structure": "a calculated one from the Alexandria database"}, "values": {"anisotropy_constant_MJ_per_m3": -0.073, "anisotropy_energy_meV_per_magnetic_atom": -0.05, "easy_plane_at_right_angles_to": "c", "direction_is_clear_of_the_k_point_error": true, "field_that_turns_it_out_of_the_plane_T": 0.55, "spin_magnetisation_T": 0.34, "orbital_moments_μB": {"spins along c": {"Cr": -0.003, "Rh": 0.006}, "spins along a": {"Cr": -0.009, "Rh": 0.004}}}, "ground_state": {"method": "r²SCAN", "program": "dft", "energy_above_hull_meV_per_atom": 66, "magnetic_order": "ferromagnetic"}, "notes_on_the_results": {"notes": ["Spin–orbit coupling is added to the collinear state by second variation. In r²SCAN the spin moments within atomic spheres are Cr 3.18, Rh 0.07, Al1 −0.04, Al2 −0.04 μB.", "The spins lie in the plane at right angles to c. Along c they cost 0.050 meV per magnetic atom more, so K = −0.073 MJ/m³, to within about 0.021 from the k-points and how they are summed.", "In meV per magnetic atom, the energy along a less that along c is made of −0.0241 from spin–orbit coupling in second variation with smearing, −0.0058 from removing the smearing and −0.0204 from the dipolar fields between the atoms (without a sample's shape). Half the change in each element's spin–orbit energy is Cr −0.1045, Rh +0.0815, Al −0.0047. That splits what two elements cause together equally between them, and would add up to the first part if second order were exact.", "Orbital moments are means over a site's atoms, projected on orthogonalised (Löwdin) atomic orbitals, in second variation, and positive where parallel to the atom's spin.", "As a magnet it has no easy axis, and so no magnetic hardness.", "The elements' parts nearly cancel, so second variation may be far off a self-consistent result.", "The dipolar part is summed over the spin density of the run without spin–orbit coupling. It leaves out each atom's field on itself, taking an atom to be all the points that lie nearest to it. With touching spheres as the atoms, it would be −0.0221 meV per magnetic atom, in place of −0.0204.", "In its projected form, r²SCAN sees the spin density only along the direction that is being tested, so a tilt of the spins away from that direction has no exchange field.", "The finest k-mesh has 3,456 points. The directions' energies are summed on it by tetrahedra, which have no smearing but converge more slowly with the k-mesh. The density, the spin and orbital moments and the elements' shares have a Gaussian smearing of 0.1 eV. The PAW data and the cutoff, of 528 eV, are the defaults of the DFT code."]}, "run_times": {"this_property": ["r²SCAN single point (7 atoms, 432 k-points, spin-polarised): 15 s on 4 vCPUs (Intel Xeon).", "NumPy and SciPy, dipolar sum over the spin density: 4 s on 4 vCPUs (Intel Xeon).", "r²SCAN single point with force-theorem magnetic anisotropy, continued from the converged state (7 atoms, 432 k-points, 3,456-point k-mesh for the non-self-consistent bands, spin-polarised): 90 s on 4 vCPUs (Intel Xeon).", "Together these used 7.3 vCPU-minutes."]}}